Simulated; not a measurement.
{"formula": "BiScO3", "space_group": "Pnma", "property": "band gap", "method": {"name": "HSE06, without phonons or spin–orbit coupling, but for the values that name the coupling", "program": "dft", "known_error": "In our tests on 56 compounds of Tl, Pb or Bi, HSE06 without spin–orbit coupling missed the measured gap by 0.5 eV on average, and was usually too wide."}, "notes": ["The change that spin–orbit coupling makes to the gap is from HSE06 made self-consistent with it.", "HSE06's band edges weren't searched for again with the coupling, so its gap with that may really be narrower.", "In our tests on 16 gaps under 4 eV, HSE06 with the coupling was 0.2 eV narrower than measured on average, and it can be 1 eV narrower in an ionic crystal.", "Coordinates of k are in the reciprocal axes of the conventional cell."], "caution": "The crystal's structure or ground state is in some doubt; see the notes after the results.", "structure": {"cell": {"a": 11.66, "b": 16.195, "c": 5.834}, "sites": [["Bi", "4c", 0.111, 0.25, 0.1883], ["Bi", "4c", 0.3792, 0.25, 0.8206], ["Bi", "8d", 0.1349, 0.0007, 0.321], ["Sc", "8d", 0.1212, 0.1251, 0.7542], ["Sc", "8d", 0.1285, 0.6247, 0.7509], ["O", "4c", 0.1626, 0.25, 0.8207], ["O", "4c", 0.3255, 0.25, 0.1829], ["O", "8d", 0.0092, 0.1482, 0.0369], ["O", "8d", 0.015, 0.6543, 0.4661], ["O", "8d", 0.0815, 0.5007, 0.6852], ["O", "8d", 0.233, 0.1043, 0.4671], ["O", "8d", 0.2551, 0.0927, 0.9731]], "relaxed_in": "r²SCAN", "starting_structure": "a measured one from the Crystallography Open Database"}, "values": {"band_gap_eV": 3.89, "gap_type": "indirect", "valence_top_at": "zone-boundary point k = (0, 0, 0.5)", "conduction_bottom_at": "Γ", "least_direct_gap_eV": 4.06, "least_direct_gap_at": "Γ", "band_gap_with_spin_orbit_eV": 3.62, "least_direct_gap_with_spin_orbit_eV": 3.77}, "ground_state": {"method": "r²SCAN", "program": "dft", "energy_above_hull_meV_per_atom": 25, "band_gap_eV": 3.23, "band_gap_with_spin_orbit_eV": 2.95, "magnetic_order": "none"}, "notes_on_the_results": {"notes": ["The remaining notes are on the crystal's structure and ground state.", "The ground state's band edges weren't searched for again with spin–orbit coupling, so its gap with that may be too wide."]}, "run_times": {"this_property": ["HSE06 single point with band energies (80 atoms, 4 k-points, bands at 6 k-points): 92 s on 32 vCPUs (AMD EPYC).", "HSE06 single point (80 atoms, 4 k-points): 32 s on 32 vCPUs (AMD EPYC).", "HSE06+SOC single point (80 atoms, 4 k-points): 4.4 min on 32 vCPUs (AMD EPYC).", "Together these used 3.5 vCPU-hours."]}}